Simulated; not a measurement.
{"defect": "a dangling bond on N, backed by three Ga", "passivant": "F", "place": "1.1 Å into the Al₀.₂₅Ga₀.₇₅N from interface 2, the N face, (000-1), of Al₀.₂₅Ga₀.₇₅N under SiO₂", "stack": "SiO₂ on the polar faces of Al₀.₂₅Ga₀.₇₅N", "series": ["one dangling bond's passivants (at H176, a dangling bond on N, backed by three Ga) in a stack of SiO₂ on the polar faces of Al₀.₂₅Ga₀.₇₅N, by the passivant", "F on the dangling bonds in a stack of SiO₂ on the polar faces of Al₀.₂₅Ga₀.₇₅N"], "model": "The clean cell has 266 atoms and is 11.5 × 11.5 Å in the plane. It repeats 12 Å of Al₀.₂₅Ga₀.₇₅N and 13 Å of amorphous SiO₂, with no vacuum. In the plane the Al₀.₂₅Ga₀.₇₅N has r²SCAN's lattice constant of GaN (a = 3.184 Å). About a quarter of each plane's cations are Al, at random, but its band edges are an ordered alloy's. The film is one small, fully bonded network of about 2.3 g/cm³, which stands in for the glass. Interface 1 has nine Ga–O and three Al–O bonds to the film. Interface 2 has seven N–Si and four N–Ga bonds to the film, with four Ga atoms in the film beside it. Both faces' bonding was chosen by counting electrons, to fill every bond and to offset the crystal's polarisation. The cell has one threefold Al atom and three threefold O atoms. The cell began with the bonds of a model of SiO₂ on the polar faces of GaN. That is one of 48 networks that were annealed by switching bonds under a model of springs, with six H atoms on chosen sorts of site. The learned potential PET-MAD relaxed the lowest, and r²SCAN chose among eight for a low energy, a clean gap, a small field in the channel and a usual density. The cell was aged until 47 anneals and pushes with PET-MAD proposed nothing that r²SCAN put 0.01 eV lower. r²SCAN then relaxed its atoms and its period. A real interface has many local structures, and this is only one.", "method": "Plane-wave PAW DFT in our DFT code, with waves that fade out about a cutoff of 510 eV and end at 561, the one k-point (¼, ¼, ¼) and 0.01 eV of Gaussian smearing. The meta-GGA r²SCAN and the screened hybrid HSE06 each relaxed all the atoms, at a fixed lattice. The learned potential PET-MAD, which knows no charge, relaxed 12 starts of the bare defect and 40 with the passivant, and proposed their forms. Rough neutral single points, and then the relaxed states' orbitals, suggested which charges could be stable with the Fermi level between about -0.9 and 5.3 eV on HSE06's scale below. No charge past ±4 was tried, nor past ±2 in a cell that differs from the clean one only by an O atom or an added H. r²SCAN relaxed the likeliest forms, and any that were built by rule, with the charge +1, 0 or −1 when bare and +4, +3, +2, +1, 0, −1 or −2 with the passivant. In each charge that the passivated one held, it also relaxed any new form among the lowest two that another learned potential found from those forms and 32 or more distortions. For the passivated defect that search had two rounds, whose starts and forms are counted together, repeats included. The second had more and other distortions, and handed up to twice as many forms to r²SCAN. HSE06 relaxed the lowest of them, and further starts. Each charge's lowest state was then solved again with a free spin and a search for lower electronic states. A charge counts only if it stays at the defect, and its periodic images are removed by this study's own solution of Komsa and Pasquarello's model for layered dielectrics. The single points are only of the charges that HSE06 holds. So small a cell can't show a shallow level. A layer's band edges are calculated apart, in the same functional on a k-mesh, and lined up by the potential at its inner atoms. They are the bulk material's, and lack a thin layer's confinement, though a monolayer's are those of the lone sheet. A crystal's have r²SCAN's shift from spin–orbit coupling, which nothing else has, and a glass's lie in the tails of its bands. No energy has vibrations or temperature.", "known_errors": "Against 10 measured activation energies of H₂'s reaction with dangling bonds and of the H's loss, with zero-point terms, HSE06 was 0.35 eV off on average (16% of their size). That missed our marks, but beat predicting no change between like cases. The others' mean misses were: HISS 0.36 eV (17%), r²SCAN 0.39 eV (18%). At the Si and Ge of a channel, its barriers counted from H₂ in the gas were on average 0.33 eV too low (21%), and its energies to free an H atom 0.48 eV too high (18%). Some of the measured barriers count from H₂ dissolved in the oxide, which could move that first error by 0.1 eV (6%) either way. Those are all in Si, SiGe, SiC or SiO₂, and no other material's, passivant's or step's energy was checked. r²SCAN's anharmonic X–H stretches were on average 2.6% from 12 measured ones, some of them on free surfaces. That failed our check, as it did no better between like cases than predicting no change. Against 10 measured levels of dangling bonds at Si and SiC under SiO₂, HSE06 was 0.58 eV off on average (28% of the gap). That failed our check, as it did no better between like cases than predicting no change. On Si its +1/0 levels were on average 0.31 eV too low (28%), and its 0/−1 levels 0.13 eV too high (12%). On SiC those of a C adatom over a second-layer C, which may not be the measured centre, were 2.01 eV too high (62%). On the hollow site, which was tried afterwards, its +1/0 level was 0.43 eV too low (13%), and its 0/−1 level 0.92 eV too high (28%). Against 46 measured levels of main-group defects in bulk crystals, placed in the middle of such stacks' channels, HSE06 gave a value for 43, and was 0.13 eV off on average (7% of the gap). That missed our marks, but beat predicting no change between like cases. Against 24 measured levels of transition metals placed likewise, HSE06 was 0.18 eV off on average (13% of the gap). That passed our check. Against 9 measured levels in insulators, which are less surely assigned, HSE06 gave a value for 7, and was 0.54 eV off on average (8% of the insulator's calculated gap), mostly too low. That missed our marks, but beat predicting no change between like cases. Against 36 measured valence offsets at insulators, HSE06 was 0.73 eV off on average (36% of their size), mostly too low. That missed our marks, but beat predicting no change between like cases. HSE06's isotropic hyperfine couplings were a median of 22% from 9 measured ones. That missed our marks, but beat predicting no change between like cases. This stack's HSE06 barrier for holes from Al₀.₂₅Ga₀.₇₅N into amorphous SiO₂, at its (0001) face, is 2.27 eV (70%) under one laboratory's measurement. A 4×4 k-mesh moved r²SCAN's formation energies of seven defects by up to 0.03 eV (about 1%) in a stack on Si that is 12 Å wide, and a Si vacancy's by 0.18 eV (about 5%) in one of 11 Å. The search for forms had one round unless the method says two, and it can miss a lower one, above all in a glass. After one round, a harder search put some charge over 0.1 eV lower in r²SCAN in 18 of 70 random defects, by 0.55 eV on average (19% of those formation energies) and up to 1.3. After two, a third round did so in 8 of 50 others, by 0.47 eV on average (23% of those formation energies) and up to 1.0. A state with fewer than two unpaired electrons had our DFT code's light search for lower electronic states, and its standard one lowered none of 180 such states. In 139 defects, VASP's r²SCAN levels on the same structures differed by 0.02 eV on average (0.8% of the first layer's HSE06 gap). In 73 cases drawn at random, a wider search from another seed found a passivated form over 0.1 eV lower in r²SCAN for 21, by up to 3.44 eV (74% of its binding energy). In 69 cases, VASP's r²SCAN binding energy on the same structures differed by 0.03 eV on average (0.5%).", "notes": ["The stack was built round an H atom at this site, so a larger passivant may have less room than one that was there as the insulator grew.", "In each charge the search preferred forms in which the passivant stays as a cap on that atom. One with other bonds can be lower.", "In HSE06 the passivant isn't only a cap, as it also bonds to other atoms: in charge +1, Ga18. Such a charge's energies aren't those of one bond.", "In HSE06's charge −1 the passivant has left the defect's own atoms, and bonds to Ga18 and Si209.", "In HSE06's charge −2 the passivant has left the defect's own atoms, and bonds to Ga18 and Si209.", "The lone interstitial: In HSE06's charge −1 it brings the new bonds Al79–F267, Al84–F267 and Ga87–F267. Charge +1 is lower in part of the gap, with holes in a new bond between two of the stack's anions beside the F.", "Where a charge has rebonded, that goes into its binding and reaction energies too.", "Bare: In HSE06's charge +1 every held start rebonded, so that the defect left the site at which it was made, or spread into the glass. A level to a charge that stayed includes that rearrangement, which needn't be undone when the carrier returns.", "Bare: In charge +1 the atoms ended in different forms in HSE06 and r²SCAN, so part of their difference is one of structure.", "With the passivant: In HSE06's charge −1 and −2 every held start rebonded, so that the defect left the site at which it was made, or spread into the glass. A level to a charge that stayed includes that rearrangement, which needn't be undone when the carrier returns.", "With the passivant: In r²SCAN charge 0 lies 0.28 eV lower, by its relaxation alone, once the defect has moved to a site nearby, which isn't counted here.", "With the passivant: At a level outside the gap of Al₀.₂₅Ga₀.₇₅N, one of the two charges would in time give its carrier to those bands. It stays at the defect here, since this thin cell's gap is wider or its own atoms hold it."], "conventions": "Edges, levels and orbitals count from each functional's own valence edge of Al₀.₂₅Ga₀.₇₅N, where that layer comes nearest to the bare defect, though a lone interstitial inside that layer counts from the edge at its own place. A built-in field makes that edge vary with depth, which moves any energy that changes the charge. A binding energy is what it takes to remove the passivant, and a reaction energy is negative where passivation gives energy off. An energy at an edge or at mid-gap has the Fermi level there in Al₀.₂₅Ga₀.₇₅N, and each defect in its lowest held charge. Atoms keep their numbers in the clean stack, added ones follow those, and z runs across the layers. Each near atom is at its periodic image nearest the defect, so a bond may cross the cell's edge. An IAO charge is an atom's charge in our DFT code's intrinsic atomic orbitals.", "band_edges_eV": {"HSE06": {"Al₀.₂₅Ga₀.₇₅N": {"valence": 0.0, "conduction": 3.72}, "amorphous SiO₂": {"valence": -0.88, "conduction": 6.59}}, "HISS": {"Al₀.₂₅Ga₀.₇₅N": {"valence": 0.0, "conduction": 4.6}, "amorphous SiO₂": {"valence": -1.09, "conduction": 7.45}}, "TASK": {"Al₀.₂₅Ga₀.₇₅N": {"valence": 0.0, "conduction": 3.68}, "amorphous SiO₂": {"valence": -0.72, "conduction": 7.78}}, "r²SCAN": {"Al₀.₂₅Ga₀.₇₅N": {"valence": 0.0, "conduction": 2.9}, "amorphous SiO₂": {"valence": -0.59, "conduction": 5.77}}, "G₀W₀ from HSE06, in the bulk crystal, on HSE06's scale, with no like correction to the defect's levels": {"known_error": "G₀W₀'s edges aren't shown to be better than the hybrids'. It has no vertex terms or vibrations, its gap of Si is 1.41 eV, or 26% over the 1.12 measured at room temperature, and a start from r²SCAN made seven crystals' gaps 6 to 15% narrower.", "Al₀.₂₅Ga₀.₇₅N": {"valence": -0.83, "conduction": 3.65}}}, "binding_energy_eV": {"against a free F atom": {"with both in charge +1": {"HSE06": -0.53, "HISS": -0.49, "r²SCAN": 1.47}, "with both in charge 0": {"HSE06": 1.47, "HISS": 1.32, "r²SCAN": 1.64}, "with both in charge −1": {"HSE06": 2.02, "HISS": 2.11, "r²SCAN": 2.44}, "at the valence edge": {"HISS": -0.49, "r²SCAN": 1.64}, "at mid-gap": {"HSE06": 1.9, "HISS": 2.01, "r²SCAN": 2.4}, "at the conduction edge": {"HSE06": 3.31, "HISS": 3.81, "r²SCAN": 3.37}}, "against interstitial F, as found at one place 4.8 Å into the Al₀.₂₅Ga₀.₇₅N": {"at the valence edge, with that as the fluoride ion": {"r²SCAN": 1.79}, "at mid-gap, with that as the fluoride ion": {"HSE06": 1.09, "r²SCAN": 1.09}, "at the conduction edge, with that as the fluoride ion": {"HSE06": 0.65, "r²SCAN": 0.62}, "at the valence edge, with that in its lowest charge, which in HSE06 is +1": {"r²SCAN": 0.69}}}, "reaction_energy_at_mid-gap_eV": {"exchanging atoms with F₂ molecules": {"HSE06": -1.12, "HISS": -1.36, "r²SCAN": -1.54}, "from HF, giving off 1/2 H₂": {"HSE06": 1.79, "HISS": 1.68, "r²SCAN": 1.28}}, "effect on the gap of Al₀.₂₅Ga₀.₇₅N": {"bare, it has a deep level in the gap, with a charge that has rebonded; with the passivant, it has a deep level in the gap, with a charge that has rebonded": ["HSE06", "HISS", "TASK"], "bare, it has a deep level in the gap; with the passivant, it has a deep level in the gap, with a charge that has rebonded": ["r²SCAN"]}, "lowest_held_charges_as_the_Fermi_level_rises_through_that_gap": {"bare": {"HSE06": ["+1", "0", "−1"], "HISS": ["+1", "0", "−1"], "TASK": ["+1", "0", "−1"], "r²SCAN": ["0", "−1"]}, "passivated": {"HSE06": ["0", "−1", "−2"], "HISS": ["+1", "0", "−1", "−2"], "TASK": ["0", "−1", "−2"], "r²SCAN": ["0", "−1", "−2"]}}, "charge_transition_levels_eV": {"bare": {"+1/0": {"HSE06": 1.69, "HISS": 1.91, "TASK": 0.99, "r²SCAN": -0.63}, "0/−1": {"HSE06": 1.99, "HISS": 2.4, "TASK": 1.55, "r²SCAN": 1.49}}, "passivated": {"+1/0": {"HSE06": -0.32, "HISS": 0.1, "TASK": -0.88, "r²SCAN": -0.81}, "0/−1": {"HSE06": 1.43, "HISS": 1.61, "TASK": 0.7, "r²SCAN": 0.7}, "−1/−2": {"HSE06": 2.43, "HISS": 2.89, "TASK": 2.0, "r²SCAN": 1.96}}}, "agreement_of_the_functionals": {"spread_of_the_binding_energy_at_mid-gap": "0.50 eV, or 26% of HSE06's binding energy", "all_give_the_reaction_with_the_elements_one_sign": true}, "bare_at_mid-gap_in_HSE06": [{"charge": "0", "net_spin_moment_mu_B": 1, "atoms": [{"atom": "N4", "bonds_angstrom": {"Ga17": 1.903, "Ga20": 1.904, "Ga18": 1.909}, "bond_angles_degrees": [115.4, 117.6, 120.8], "iao_charge": -0.58, "iao_charge_in_the_clean_stack": -0.83}], "largest_move_of_a_host_atom_angstrom": {"within 5 Å": 0.17, "beyond": 0.1}, "hirshfeld_spins": {"N4": 0.74}, "hyperfine_couplings_MHz": [{"atom": "N4", "isotope": "N-14", "isotropic": 36.3, "principal_values": [-3.8, -3.7, 116.5]}, {"atom": "Ga18", "isotope": "Ga-69", "isotropic": -106.7, "principal_values": [-108.6, -107.6, -103.7]}, {"atom": "Ga20", "isotope": "Ga-69", "isotropic": -99.8, "principal_values": [-102.0, -100.5, -96.9]}, {"atom": "N33", "isotope": "N-14", "isotropic": 5.5, "principal_values": [3.1, 3.2, 10.1]}], "localised_orbitals": [{"eV": 2.59, "spin": "down", "filling": 0.0, "share_on_the_near_atoms": 0.93, "largest_shares": {"N4": 0.68}}], "included_correction_for_periodic_images_eV": 0.0}], "passivated_in_HSE06": [{"charge": "+1", "net_spin_moment_mu_B": 1, "atoms": [{"atom": "F267", "bonds_angstrom": {"N4": 1.366, "Ga18": 2.081}, "bond_angles_degrees": [104.6], "iao_charge": -0.08}, {"atom": "N4", "bonds_angstrom": {"F267": 1.366, "Ga17": 1.944, "Ga20": 1.958}, "bond_angles_degrees": [115.8, 116.6, 127.7], "iao_charge": -0.1, "iao_charge_in_the_clean_stack": -0.83}, {"atom": "Ga18", "bonds_angstrom": {"N33": 1.874, "N2": 1.876, "N5": 1.877, "F267": 2.081}, "bond_angles_degrees": [85.9, 87.6, 114.0, 117.2, 117.4, 125.1], "iao_charge": 0.94, "iao_charge_in_the_clean_stack": 0.89}], "new_bonds_angstrom": {"N4–F267": 1.37, "Ga18–F267": 2.08}, "broken_bonds_angstrom": {"N4–Ga18": 2.76}, "largest_move_of_a_host_atom_angstrom": {"within 5 Å": 0.45, "beyond": 0.07}, "hirshfeld_spins": {"N4": 0.7}, "hyperfine_couplings_MHz": [{"atom": "F267", "isotope": "F-19", "isotropic": 123.3, "principal_values": [-92.7, -48.1, 510.6]}, {"atom": "N4", "isotope": "N-14", "isotropic": 43.6, "principal_values": [-1.6, 1.0, 131.4]}, {"atom": "Ga17", "isotope": "Ga-69", "isotropic": -76.5, "principal_values": [-81.0, -74.9, -73.5]}, {"atom": "Ga20", "isotope": "Ga-69", "isotropic": -58.8, "principal_values": [-63.9, -56.7, -55.9]}], "localised_orbitals": [{"eV": 1.39, "spin": "down", "filling": 0.0, "share_on_the_near_atoms": 0.94, "largest_shares": {"N4": 0.66}}, {"eV": 4.74, "spin": "up", "filling": 0.0, "share_on_the_near_atoms": 0.63, "largest_shares": {"N4": 0.23, "F267": 0.15, "Ga18": 0.05, "Ga17": 0.04}}], "included_correction_for_periodic_images_eV": 0.12}, {"charge": "0", "net_spin_moment_mu_B": 0, "atoms": [{"atom": "F267", "bonds_angstrom": {"N4": 1.449}, "iao_charge": -0.19}, {"atom": "N4", "bonds_angstrom": {"F267": 1.449, "Ga17": 1.952, "Ga18": 1.961, "Ga20": 1.967}, "bond_angles_degrees": [80.7, 110.6, 111.5, 112.7, 115.2, 122.5], "iao_charge": -0.42, "iao_charge_in_the_clean_stack": -0.83}], "new_bonds_angstrom": {"N4–F267": 1.45}, "largest_move_of_a_host_atom_angstrom": {"within 5 Å": 0.29, "beyond": 0.08}, "localised_orbitals": [{"eV": 5.37, "spin": "both", "filling": 0.0, "share_on_the_near_atoms": 0.45, "largest_shares": {"N4": 0.16, "F267": 0.11, "N32": 0.04, "N35": 0.03}}], "included_correction_for_periodic_images_eV": 0.0}, {"charge": "−1", "net_spin_moment_mu_B": 1, "atoms": [{"atom": "F267", "bonds_angstrom": {"Si209": 1.785, "Ga18": 2.113}, "bond_angles_degrees": [100.6], "iao_charge": -0.52}, {"atom": "N4", "bonds_angstrom": {"Ga17": 1.885, "Ga20": 1.887, "Ga18": 1.913}, "bond_angles_degrees": [117.5, 118.6, 122.1], "iao_charge": -0.58, "iao_charge_in_the_clean_stack": -0.83}, {"atom": "Ga142", "bonds_angstrom": {"N135": 1.906, "N121": 1.907, "N126": 1.91}, "bond_angles_degrees": [112.7, 113.5, 117.4], "iao_charge": 0.99, "iao_charge_in_the_clean_stack": 0.99}, {"atom": "O154", "bonds_angstrom": {"Si178": 1.651, "Al144": 1.84}, "bond_angles_degrees": [131.6], "iao_charge": -0.9, "iao_charge_in_the_clean_stack": -0.86}], "new_bonds_angstrom": {"Ga18–F267": 2.11, "Si209–F267": 1.78}, "broken_bonds_angstrom": {"Ga142–O154": 2.57}, "largest_move_of_a_host_atom_angstrom": {"within 5 Å": 0.5, "beyond": 0.23}, "hirshfeld_spins": {"N4": 0.74}, "hyperfine_couplings_MHz": [{"atom": "F267", "isotope": "F-19", "isotropic": 47.9, "principal_values": [7.6, 8.9, 127.3]}, {"atom": "N4", "isotope": "N-14", "isotropic": 34.8, "principal_values": [-5.9, -5.8, 116.1]}, {"atom": "Ga17", "isotope": "Ga-69", "isotropic": -111.6, "principal_values": [-114.6, -111.5, -108.7]}, {"atom": "Ga20", "isotope": "Ga-69", "isotropic": -103.3, "principal_values": [-106.3, -104.0, -99.8]}], "localised_orbitals": [{"eV": 3.38, "spin": "down", "filling": 0.0, "share_on_the_near_atoms": 0.93, "largest_shares": {"N4": 0.67}}], "included_correction_for_periodic_images_eV": 0.15, "near_atoms_angstrom": {"N4": [0.28, -0.32, 0.82], "F267": [-0.8, 0.89, -1.16], "Ga18": [-1.08, 1.03, 0.93], "O213": [-0.56, -1.71, -1.39], "Ga20": [2.07, 0.23, 1.07], "Ga17": [-0.12, -2.16, 0.92], "O171": [1.67, -0.28, -1.81], "Si186": [0.48, -1.09, -2.54], "N5": [-0.57, 2.79, 0.34], "H175": [-2.84, 0.37, -0.51], "N2": [-2.88, 0.43, 0.52], "Si209": [-0.51, 2.6, -1.57], "Ga169": [2.28, 1.49, -1.63], "N33": [-1.07, 1.05, 2.96], "O170": [0.83, 2.19, -2.39], "Ga49": [0.25, -0.28, 3.52], "N32": [-0.14, -2.12, 2.93], "N35": [2.06, 0.26, 3.02], "O162": [-1.95, 2.69, -2.26], "N121": [-1.91, -2.56, 10.57], "Si178": [-1.18, -4.56, -10.54], "N126": [-1.08, -5.72, 10.48], "Ga142": [-2.32, -4.37, 11.01], "N135": [-4.13, -4.85, 10.65], "Al144": [0.52, -5.09, 11.31], "O154": [-1.4, -4.17, -12.13]}}, {"charge": "−2", "net_spin_moment_mu_B": 0, "atoms": [{"atom": "F267", "bonds_angstrom": {"Si209": 1.773, "Ga18": 2.11}, "bond_angles_degrees": [101.0], "iao_charge": -0.52}, {"atom": "N4", "bonds_angstrom": {"Ga20": 1.843, "Ga17": 1.844, "Ga18": 1.862, "Ga49": 2.129}, "bond_angles_degrees": [91.5, 95.0, 95.5, 118.1, 118.6, 121.8], "iao_charge": -0.93, "iao_charge_in_the_clean_stack": -0.83}, {"atom": "Ga137", "bonds_angstrom": {"N124": 1.871, "N132": 1.891, "N121": 1.928}, "bond_angles_degrees": [110.8, 113.3, 122.4], "iao_charge": 0.98, "iao_charge_in_the_clean_stack": 0.98}, {"atom": "O151", "bonds_angstrom": {"Si191": 1.614, "Ga140": 1.879}, "bond_angles_degrees": [135.4], "iao_charge": -0.86, "iao_charge_in_the_clean_stack": -0.82}, {"atom": "Ga142", "bonds_angstrom": {"N135": 1.89, "N121": 1.898, "N126": 1.901}, "bond_angles_degrees": [114.7, 114.9, 118.1], "iao_charge": 0.99, "iao_charge_in_the_clean_stack": 0.99}, {"atom": "O154", "bonds_angstrom": {"Si178": 1.638, "Al144": 1.809}, "bond_angles_degrees": [137.4], "iao_charge": -0.92, "iao_charge_in_the_clean_stack": -0.86}], "new_bonds_angstrom": {"N4–Ga49": 2.13, "Ga18–F267": 2.11, "Si209–F267": 1.77}, "broken_bonds_angstrom": {"Ga137–O151": 2.64, "Ga142–O154": 2.74}, "largest_move_of_a_host_atom_angstrom": {"within 5 Å": 0.52, "beyond": 0.37}, "localised_orbitals": [{"eV": 1.61, "spin": "both", "filling": 1.0, "share_on_the_near_atoms": 0.84, "largest_shares": {"N4": 0.49, "N32": 0.09}}], "included_correction_for_periodic_images_eV": 0.51}], "charges_tried_and_not_held_with_the_passivant": {"HSE06": {"+2": "the charge or a change of bonds went elsewhere in the stack"}, "r²SCAN": {"+4": "a hole lay in the stack's own filled states, wholly or in part", "+3": "a hole lay in the stack's own filled states, wholly or in part", "+2": "a hole lay in the stack's own filled states, wholly or in part"}}, "run_times": ["r²SCAN relaxation in our DFT code, 30 runs (265 to 267 atoms): 43 to 642 s each on 16 vCPUs (AMD EPYC, AMD EPYC 9755, Intel Xeon).", "search of the defect's forms with the learned potential PET-MAD, 5 runs (265 to 267 atoms): 122 to 437 s each on 16 vCPUs (AMD EPYC, Intel Xeon).", "r²SCAN single point with a search for lower states in our DFT code, 10 runs (265 to 267 atoms): 146 to 1,062 s each on 16 vCPUs (AMD EPYC, Intel Xeon).", "r²SCAN rough single points on the proposed forms in our DFT code, 5 runs (265 to 267 atoms): 42 to 221 s each on 16 vCPUs (AMD EPYC, Intel Xeon).", "HSE06 relaxation in our DFT code, 6 runs (266 atoms): 21 to 63 s each on one H100.", "HSE06 single point with a search for lower states in our DFT code, 4 runs (265 to 266 atoms): 33 to 41 s each on one H200.", "HSE06 relaxation in our DFT code, 6 runs (265 to 267 atoms): 796 to 2,040 s each on 16 vCPUs (Intel Xeon, Intel Xeon Platinum 8488C).", "HSE06 relaxation in our DFT code, 3 runs (265 to 267 atoms): 482 to 645 s each on 32 vCPUs (AMD EPYC, Intel Xeon).", "HISS single point with a search for lower states in our DFT code, 3 runs (265 atoms): 50 to 51 s each on one H200.", "HISS single point with a search for lower states in our DFT code, 5 runs (266 atoms): 54 to 73 s each on one H100.", "TASK single point with a search for lower states in our DFT code, 4 runs (265 to 266 atoms): 122 to 303 s each on 16 vCPUs (AMD EPYC, Intel Xeon).", "r²SCAN relaxation in our DFT code, 14 runs (266 atoms): 14 to 32 s each on one H100.", "relaxations with a learned potential, and not DFT, 14 runs (266 to 267 atoms): 6 to 17 s each on one shared H100.", "r²SCAN single point with a search for lower states in our DFT code, 4 runs (266 atoms): 14 to 18 s each on one H100.", "HSE06 single point with a search for lower states in our DFT code, 4 runs (266 atoms): 37 to 45 s each on one H100.", "TASK single point with a search for lower states in our DFT code, 4 runs (266 atoms): 14 to 18 s each on one H100.", "HSE06 single point with a search for lower states in our DFT code, 3 runs (267 atoms): 774 to 1,948 s each on 32 vCPUs (AMD EPYC, Intel Xeon)."]}